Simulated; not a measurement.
{"formula": "CsH2F3", "space_group": "P2_12_12_1", "property": "relaxed structure and formation energy", "method": {"name": "r²SCAN", "program": "dft", "known_error": "On oxides and halides in our tests, it missed measured formation enthalpies by 0.07 eV per atom and volumes by 1% on average. Its competing phases and elements may have used one too. Put on one zero, their energies agreed within 0.13 meV per atom in nine of ten, but about one magnetic run in fifty ended in another state."}, "notes": ["A learned potential took the relaxation's first steps, and DFT finished it. No distortion of lower symmetry was looked for, except any that an order of spins or orbitals brings, so the crystal may be unstable against one.", "The hull is built from a list of measured and predicted phases of these elements, in the same method. Most of those were relaxed by a learned potential and then loosely by DFT, which in a few left the potential's cell as it was.", "The formation energy leaves out zero-point energy, which matters with so much hydrogen.", "A label such as Cs1 counts that element's sites, in the structure's order.", "The formation energy is relative to bcc Cs, H₂ molecules and F₂ molecules.", "Our list of phases has no other structure of this formula, so none was compared.", "The gap of a halide in r²SCAN is typically 25 to 35% too narrow, by our tests."], "structure": {"cell": {"a": 7.399, "b": 9.014, "c": 11.399}, "sites": [["Cs", "4a", 0.0182, 0.1446, 0.3898], ["Cs", "4a", 0.0228, 0.2159, 0.8407], ["H", "4a", 0.0229, 0.235, 0.1158], ["H", "4a", 0.038, 0.4105, 0.5589], ["H", "4a", 0.2034, 0.4795, 0.3811], ["H", "4a", 0.2122, 0.0036, 0.1281], ["F", "4a", 0.0643, 0.8725, 0.8896], ["F", "4a", 0.077, 0.8086, 0.4005], ["F", "4a", 0.1587, 0.1446, 0.1373], ["F", "4a", 0.1724, 0.4624, 0.4972], ["F", "4a", 0.236, 0.0993, 0.6257], ["F", "4a", 0.236, 0.4888, 0.2963]], "relaxed_in": "r²SCAN", "before_relaxation": {"source": "a calculated one from the Materials Project", "space_group": "P2_12_12_1", "cell": {"a": 7.34, "b": 8.98, "c": 11.348}, "sites": [["Cs", "4a", 0.0163, 0.1451, 0.3904], ["Cs", "4a", 0.0268, 0.2146, 0.8395], ["H", "4a", 0.0263, 0.2371, 0.1145], ["H", "4a", 0.0355, 0.4103, 0.5584], ["H", "4a", 0.2026, 0.4799, 0.3799], ["H", "4a", 0.2122, 0.0058, 0.1274], ["F", "4a", 0.0663, 0.8713, 0.8887], ["F", "4a", 0.0745, 0.8113, 0.4035], ["F", "4a", 0.1604, 0.1462, 0.1381], ["F", "4a", 0.1686, 0.4631, 0.495], ["F", "4a", 0.2373, 0.099, 0.6239], ["F", "4a", 0.2372, 0.4896, 0.2942]]}}, "values": {"formation_energy_eV_per_atom": -2.204, "energy_above_hull_meV_per_atom": 0, "cohesive_energy_eV_per_atom": 3.54, "band_gap_eV": 7.96, "gap_is_direct": false, "least_direct_gap_eV": 7.98, "density_g_per_cm3": 3.35, "volume_Å3_per_atom": 15.84, "magnetic_order": "none", "dimensions_of_bonding": 3, "is_polar": false, "nearest_neighbours_Å": {"H–F": 1.0, "Cs–F": 2.98}, "neighbours": {"Cs1": "11 F at 3.02 to 3.69 Å [1 more F at 4.15 Å]", "Cs2": "10 F at 2.98 to 3.59 Å [2 more F at 3.97 to 4.08 Å]", "H1 and H2": "2 F (1 at 1.01 to 1.02 and 1 at 1.30 to 1.32 Å) (177° apart)", "H3 and H4": "1 F at 1.00 Å, facing 1 F at 1.34 to 1.35 Å (F–H···F 174 to 176°)", "F1": "1 H at 1.02 Å and 4 Cs at 3.05 to 3.30 Å", "F2 and F5": "1 H at 1.00 to 1.01 Å and 3 Cs at 3.05 to 3.16 Å", "F3": "2 H at 1.32 and 1.34 Å (143° apart) and 3 Cs (1 at 2.98, 1 at 3.06 and 1 at 3.59 Å, the nearest two 103° apart)", "F4": "1 H at 1.30 Å and 3 Cs (1 at 3.02, 1 at 3.27 and 1 at 3.32 Å)", "F6": "1 H at 1.00 Å and 4 Cs (3 at 3.16 to 3.24 and 1 at 3.66 Å)"}, "lowest_mixture_of_other_formulas": [{"formula": "CsH3F4", "space_group": "R-3c", "share_of_atoms": 0.667, "formation_energy_eV_per_atom": -2.081, "structure_is_by_analogy": true}, {"formula": "CsHF2", "space_group": "I4/mcm", "share_of_atoms": 0.333, "formation_energy_eV_per_atom": -2.412, "structure_is_from": "the Materials Project"}], "energy_above_that_mixture_meV_per_atom": -12}, "notes_on_the_results": {"notes": ["The relaxed crystal is itself among the listed phases, one from the Materials Project, and the Materials Project or the COD lists a sample in its space group.", "No moments survive from a start with parallel spins.", "The band gap is indirect, from a point near k = (0.25, 0, 0) to Γ. At their nearest, the two edges' k-points lie 0.21 Å⁻¹ apart. The least direct gap lies at Γ. Here k is in the reciprocal axes of the conventional cell."]}, "run_times": {"relaxation_and_ground_state": ["The learned potential PET-MAD, first guess at the structure, which DFT may not use (48 atoms): 19 s on 4 vCPUs (AMD EPYC).", "r²SCAN single point, 2 runs (48 atoms): 26 s (18 k-points, spin-polarised) and 31 s (60 k-points) on 16 vCPUs (AMD EPYC).", "r²SCAN relaxation (48 atoms, 18 k-points, 5 steps): 30 s on 16 vCPUs (AMD EPYC).", "r²SCAN single point with band energies, 2 runs (48 atoms, 18 k-points): 28 s (bands at 15 k-points) and 46 s (bands at 48 k-points) on 16 vCPUs (AMD EPYC).", "Together these used 44 vCPU-minutes."]}}